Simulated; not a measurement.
{"formula": "NbCrNi6", "space_group": "Pmm2", "property": "magnetic ground state among collinear orders", "method": {"name": "r²SCAN", "program": "dft", "known_error": "On metals of V to Ni other than oxides and halides in our tests, it told rightly whether a magnet has a net moment or is an antiferromagnet in 82 of 96, made strong magnets' net moments 14% too large on average, and gave moments to 13 of 22 that have no magnetic order. Its competing phases and elements may have used any of our builds. Put on one zero, their energies agreed within 0.13 meV per atom in nine of ten, but about one magnetic run in fifty ended in another state."}, "notes": ["The moments are spins alone, and a site's is that within a sphere whose radius is about 0.4 of its atom's shortest bond.", "A label such as Ni4 counts that element's sites, in the structure's order.", "r²SCAN puts the magnetic metals Cr, Fe and Co too low in energy beside many of their compounds, so one that has been made can seem unstable, most of all where that element is among its competing phases.", "Plain r²SCAN's moments in the antiferromagnetic metals that we tested were about right where the measured ones are large, but 1 to 2 μB too high where those are about 2 μB or less. Plain r²SCAN also gives moments, small or large, to many metals that have no magnetic order."], "caution": "Some of these results are doubtful; see the notes after them.", "structure": {"cell": {"a": 4.125, "b": 5.048, "c": 4.425}, "sites": [["Nb", "1a", 0, 0, 0], ["Cr", "1d", 0.5, 0.5, 0.3108], ["Ni", "1b", 0, 0.5, 0.9907], ["Ni", "1c", 0.5, 0, 0.348], ["Ni", "2g", 0, 0.2567, 0.4941], ["Ni", "2h", 0.5, 0.2593, 0.8164]], "relaxed_in": "r²SCAN", "starting_structure": "a guess, made by putting other elements into another crystal's structure, and relaxing or resizing it with learned potentials"}, "values": {"magnetic_order": "antiferromagnetic", "kind_of_order_is_decided_in_this_method": true, "net_moment_μB_per_formula_unit": 0.0, "site_moments_μB": {"Cr": [2.53, -2.53], "Ni4": [0.06, -0.06]}, "list_of_orders": [{"order": "the ground state's order (spins opposed in all of the Cr–Cr pairs at 4.12 Å, all at 4.42 Å and all at 5.06 Å)", "energy_meV_per_magnetic_atom": -49}, {"order": "spins opposed in all of the Cr–Cr pairs at 4.12 Å, all at 4.42 Å and none at 5.06 Å", "energy_meV_per_magnetic_atom": -28}, {"order": "spins opposed in none of the Cr–Cr pairs at 4.12 Å, all at 4.42 Å and none at 5.06 Å", "energy_meV_per_magnetic_atom": -25}, {"order": "parallel spins", "energy_meV_per_magnetic_atom": 0}]}, "ground_state": {"method": "r²SCAN", "program": "dft", "energy_above_hull_meV_per_atom": 23}, "notes_on_the_results": {"notes": ["By their coarse meshes of k-points, the list's energies can be several meV off.", "Spins are opposed in all of the Cr–Cr pairs at 4.13 Å and in all at 4.43 Å. The spins form alternating (111) layers, 2.6 Å apart.", "This is the lowest state found from nine collinear starts. The list's distances and energies, per Cr, are from rougher runs with fewer k-points, on the structure relaxed from parallel spins. With the two compared states relaxed and with the full k-points, this state lies 54 meV per Cr below parallel spins. The list leaves out further states, from +0.1 up."]}}